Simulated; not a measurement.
{"formula": "Bi14O20(SO4)", "space_group": "Cm", "property": "piezoelectric response", "method": {"name": "r²SCAN, from the Berry phases and stresses of strained cells, the Born charges and the vibrations at Γ, at 0 K", "program": "dft", "known_error": "In our tests of r²SCAN on three crystals like wurtzite, d₃₃ was 2 to 20% from the measured one, and a soft crystal's coefficients, or those whose electrons' and atoms' parts largely cancel, can be much further off."}, "notes": ["The values leave out spin–orbit coupling.", "The remaining notes are on the crystal's structure and ground state.", "With spin–orbit coupling a gap in r²SCAN is usually too narrow, so it needn't be nearer the real one than the gap without."], "caution": "The crystal's structure or ground state is in some doubt; see the notes after the results.", "structure": {"cell": {"a": 12.327, "b": 17.25, "c": 8.71, "beta": 134.94}, "sites": [["Bi", "2a", 0, 0, 0], ["Bi", "2a", 0.1094, 0, 0.682], ["Bi", "2a", 0.3404, 0, 0.5667], ["Bi", "2a", 0.7677, 0, 0.106], ["Bi", "4b", 0.0534, 0.1566, 0.3427], ["Bi", "4b", 0.1584, 0.3317, 0.7384], ["Bi", "4b", 0.2538, 0.169, 0.14], ["Bi", "4b", 0.3504, 0.3288, 0.5257], ["Bi", "4b", 0.4469, 0.1702, 0.9328], ["S", "2a", 0.5144, 0, 0.3302], ["O", "2a", 0.3479, 0, 0.1238], ["O", "2a", 0.5294, 0, 0.5165], ["O", "4b", 0.0499, 0.3778, 0.8315], ["O", "4b", 0.0508, 0.1225, 0.8353], ["O", "4b", 0.088, 0.4295, 0.3417], ["O", "4b", 0.1309, 0.2449, 0.1596], ["O", "4b", 0.176, 0.0773, 0.2791], ["O", "4b", 0.2311, 0.0787, 0.6422], ["O", "4b", 0.304, 0.2434, 0.6623], ["O", "4b", 0.2991, 0.2556, 0.0043], ["O", "4b", 0.3718, 0.423, 0.0338], ["O", "4b", 0.427, 0.4219, 0.3909], ["O", "4b", 0.4803, 0.256, 0.5119]], "relaxed_in": "r²SCAN", "starting_structure": "a calculated one from the Materials Project"}, "values": {"largest_longitudinal_e_C_per_m2": null, "largest_longitudinal_d_pC_per_N": null, "largest_shear_d_pC_per_N": null, "size_of_hydrostatic_d_pC_per_N": null, "largest_longitudinal_g_mV_m_per_N": null, "largest_thickness_coupling_k2_percent": null, "largest_shear_thickness_coupling_k2_percent": null, "largest_clamped_film_e31f_C_per_m2": null, "largest_harvesting_figure_GPa": null, "e_C_per_m2": null, "d_pC_per_N": null}, "ground_state": {"method": "r²SCAN", "program": "dft", "energy_above_hull_meV_per_atom": 0, "magnetic_order": "none"}, "notes_on_the_results": {"notes": ["No reliable coefficients were found. The lowest vibration at Γ has a frequency of 24i cm⁻¹, which is within its error of zero, so the calculation can't tell whether the crystal would distort. That vibration's kinetic energy is 92% O.", "The remaining notes are on the crystal's structure and ground state.", "The ground state's band edges weren't searched for again with spin–orbit coupling, so its gap with that may be too wide.", "Without spin–orbit coupling, a wide gap in r²SCAN of an oxide of Bi is typically within about 10% of the measured edge of absorption."]}, "run_times": {"this_property": ["r²SCAN DFPT Γ-point phonons, permittivity and Born charges with their ground state (39 atoms, 16 k-points, further k-points of its own for the field's response): 3.5 min on 16 vCPUs (AMD EPYC).", "r²SCAN DFPT Γ-point phonons with their ground state (39 atoms, 75 k-points): 19 s on one H100 GPU.", "Together these used 55 vCPU-minutes and 19 s of an H100."]}}